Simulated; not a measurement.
{"formula": "La2O2(O2)", "space_group": "C2/m", "property": "Seebeck coefficient against doping and temperature", "of": {"carriers": "holes"}, "method": {"name": "Boltzmann equation at a constant relaxation time, on HSE06's bands with spin–orbit coupling", "program": "The DFT code and BoltzTraP2 26.3.1", "known_error": "In our only tests with gaps over 1 eV in r²SCAN, on three oxides and TiCoSb, whose gaps reach 2.2 eV, it fell short of all 14 measured coefficients, typically by a third. Our tests had bands that were fitted to HSE06's levels at fewer k-points."}, "notes": ["Each mass is that of one parabolic band with as many holes and the same conductivity or Seebeck coefficient.", "The values without an axis are for grains of all orientations side by side. In so low a symmetry the axes are the conductivity's principal ones, which are found anew at each doping and temperature.", "While one sign of carrier conducts, the coefficient depends on how the relaxation time changes with energy, and not on its length. The second set of values has scattering in proportion to the density of states, which in doped crystals missed measurements by more, nearly always falling short, and sometimes had the wrong sign.", "Doping only moves the Fermi level in the static crystal's bands, which is crude at 10²¹ per cm³. Phonon drag and polarons are left out, and whether the crystal can be so doped or so heated isn't calculated.", "The remaining notes are on the crystal's structure and ground state.", "The gap in r²SCAN is typically 20 to 30% too narrow, by our tests."], "caution": "Some of these results are doubtful; see the notes after them.", "values": {"net_doping_per_cm3": [1e+18, 1e+19, 1e+20, 1e+21], "seebeck_coefficient_microvolt_per_K": {"300 K": [743, 545, 349, 170], "600 K": [831, 633, 435, 240], "900 K": [870, 672, 474, 277]}, "seebeck_coefficient_with_scattering_by_density_of_states_microvolt_per_K": {"300 K": [664, 466, 272, 104], "600 K": [775, 577, 379, 192], "900 K": [838, 640, 442, 250]}, "seebeck_coefficient_by_axis_microvolt_per_K": {"best conducting": {"300 K": [720, 521, 325, 145], "600 K": [844, 646, 448, 250], "900 K": [870, 672, 473, 274]}, "second": {"300 K": [773, 575, 379, 196], "600 K": [810, 612, 414, 222], "900 K": [858, 660, 462, 266]}, "third": {"300 K": [748, 550, 353, 170], "600 K": [846, 647, 450, 256], "900 K": [898, 700, 502, 306]}}, "conductivity_over_relaxation_time_1e18_per_ohm_m_s": {"300 K": [0.0089, 0.089, 0.88, 8.0], "600 K": [0.0065, 0.065, 0.64, 6.1], "900 K": [0.0052, 0.052, 0.52, 5.0]}, "conductivity_over_relaxation_time_by_axis_1e18_per_ohm_m_s": {"best conducting": {"300 K": [0.013, 0.13, 1.3, 10], "600 K": [0.0086, 0.086, 0.86, 8.4], "900 K": [0.0071, 0.071, 0.71, 6.9]}, "second": {"300 K": [0.0098, 0.098, 0.98, 9.9], "600 K": [0.0078, 0.078, 0.77, 7.0], "900 K": [0.0057, 0.057, 0.57, 5.4]}, "third": {"300 K": [0.0039, 0.039, 0.39, 3.6], "600 K": [0.003, 0.03, 0.3, 2.9], "900 K": [0.0027, 0.027, 0.27, 2.6]}}, "fermi_level_below_the_valence_band_top_eV": {"300 K": [-0.16, -0.1, -0.03, 0.04], "600 K": [-0.38, -0.26, -0.14, -0.01], "900 K": [-0.62, -0.45, -0.27, -0.08]}, "conductivity_mass_in_electron_masses": {"300 K": [3.2, 3.2, 3.2, 3.5], "600 K": [4.4, 4.4, 4.4, 4.6], "900 K": [5.4, 5.4, 5.5, 5.7]}, "seebeck_mass_in_electron_masses": {"300 K": [6.9, 6.9, 7.0, 7.3], "600 K": [6.8, 6.8, 6.8, 6.7], "900 K": [6.2, 6.2, 6.2, 6.1]}, "highest_power_factor_over_relaxation_time_1e10_W_per_m_K2_s": {"300 K": 23, "600 K": 35, "900 K": 38}, "doping_at_that_power_factor_per_cm3": {"300 K": 1e+21, "600 K": 1e+21, "900 K": 1e+21}, "seebeck_coefficient_at_that_power_factor_microvolt_per_K": {"300 K": 170, "600 K": 240, "900 K": 277}, "gap_of_these_bands_eV": 5.27}, "structure": {"cell": {"a": 6.811, "b": 4.126, "c": 6.684, "beta": 97.84}, "sites": [["La", "4i", 0.2009, 0, 0.2312], ["O", "4i", 0.1533, 0, 0.8614], ["O", "4i", 0.4271, 0, 0.5728]], "relaxed_in": "r²SCAN", "starting_structure": "a calculated one from the Open Quantum Materials Database"}, "ground_state": {"method": "r²SCAN", "program": "dft", "energy_above_hull_meV_per_atom": 0, "magnetic_order": "none"}, "notes_on_the_results": {"notes": ["HSE06's levels were calculated at every k-point. A rough fit to them, from r²SCAN's bands, served only to choose the first of those k-points.", "The bands have a gap of 5.27 eV, against a gap of 3.96 eV in r²SCAN with spin–orbit coupling. HSE06 places f bands only roughly, so these results would be unreliable if the narrow f bands of La lay near a band edge, which this calculation doesn't tell.", "Within 0.3 eV of their top, the valence bands have maxima at a point near k = (0.69, 0, 0.4) (2 valleys), at a point near k = (0, 0.59, 0) (2 valleys, 0.04 eV lower), at the zone-boundary point k = (1, 0, −0.5) (one valley, 0.12 eV lower) and at a point near k = (1.01, 0.31, −0.28) (2 valleys, 0.24 eV lower). Here k is in the reciprocal axes of the conventional cell. Valleys with a barrier of under 15 meV between them count as one. Where two bands cross, the interpolation can make the crossing look like a valley.", "The sums count the calculated bands' states within 1.2 eV of the band edges, with BoltzTraP2's limit on the Fermi function's argument (fd._FD_XMAX) set to 60. For the second set, our script finds the mean squared velocity at each energy in bins of 0.005 meV, on up to eight randomly shifted k-meshes.", "BoltzTraP2 interpolated the bands from 382 k-points that symmetry leaves distinct, and misses further points near the edges by about 1 meV. As a check, the sums were repeated with those further points in the interpolation, with other random shifts. That changes the given tables of Seebeck coefficients and conductivities by 1% or less, with a coefficient's size taken as at least 86 μV/K and at most 500.", "The highest power factor is sought among the dopings of 10¹⁷ to 10²¹ per cm³ that give the coefficient the carriers' own sign, and leave the Fermi level within 0.5 eV of the gap. At 300, 600 and 900 K it is still rising at one of those limits."]}, "run_times": {"this_property": ["r²SCAN+SOC single point with band energies, 5 runs (6 atoms, 108 k-points): from 8 s (bands at 72 k-points) to 14 s (bands at 148 k-points) on 16 vCPUs (AMD EPYC), summing to 54 s.", "r²SCAN+SOC single point with band energies (6 atoms, 108 k-points, bands at 21 k-points): 16 s on 4 vCPUs (AMD EPYC).", "Gaussian-process model of a hybrid's correction to the bands, 4 runs: 1 to 2 s each on 4 vCPUs, summing to 7 s.", "HSE06+SOC single point with band energies, 6 runs (6 atoms, 64 k-points, light settings): from 40 s (bands at 20 k-points) to 8.4 min (bands at 240 k-points) on 16 vCPUs, summing to 20 min.", "BoltzTraP2, band interpolation and Boltzmann transport, 2 runs (6 atoms, 7 bands): 25 s (382 irreducible k-points) and 26 s (422 irreducible k-points) on 4 vCPUs (AMD EPYC).", "BoltzTraP2, band interpolation and search for valleys (6 atoms, 7 bands, 382 irreducible k-points): 4 s on 4 vCPUs (AMD EPYC).", "Together these used 5.6 vCPU-hours."]}}